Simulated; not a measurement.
{"formula": "BaMg3GeN4", "space_group": "Cm", "property": "Bader charges", "method": {"name": "r²SCAN, with Bader's analysis of the density", "program": "our DFT code", "known_error": "In our tests on over 100 crystals, our DFT code's and VASP's mean charges of an element differed by 0.01 e in the median, and by about 0.3 e at most, in perchlorates, where our DFT code's match a calculation with all the electrons."}, "notes": ["Sites are numbered by element in the order of the structure's list, and are given only where an element's atoms differ by 0.05 e or more.", "A Bader charge is not an oxidation state: in a salt it's usually smaller, and in an alloy it also counts how the atoms share the space.", "Our own script averages the atoms' charges, and gives any maximum of the density on a bond between two like atoms of a non-metal or metalloid to those atoms.", "The remaining notes are on the crystal's structure and ground state.", "The gap in r²SCAN is typically 20 to 30% too narrow, by our tests."], "structure": {"cell": {"a": 11.927, "b": 3.425, "c": 8.448, "beta": 134.58}, "sites": [["Ba", "2a", 0, 0, 0], ["Mg", "2a", 0.1858, 0, 0.5604], ["Mg", "2a", 0.3807, 0, 0.202], ["Mg", "2a", 0.6517, 0, 0.8329], ["Ge", "2a", 0.8116, 0, 0.4483], ["N", "2a", 0.259, 0, 0.8624], ["N", "2a", 0.4059, 0, 0.6244], ["N", "2a", 0.6205, 0, 0.3739], ["N", "2a", 0.7862, 0, 0.2087]], "relaxed_in": "r²SCAN", "starting_structure": "a calculated one, made by putting other elements into a structure from the Materials Project or the Crystallography Open Database and relaxing it with the learned potential PET-OMat"}, "values": {"mean_charges_e": {"Ba": 1.38, "Mg": 1.68, "Ge": 1.85, "N": -2.07}, "charges_of_unlike_sites_e": {"N1": -2.32, "N2": -1.84, "N3": -2.09, "N4": -2.02}, "mean_basin_volumes_Å3": {"Ba": 22.3, "Mg": 5.4, "Ge": 10.0, "N": 18.6}}, "ground_state": {"method": "r²SCAN", "program": "our DFT code", "energy_above_hull_meV_per_atom": 17, "magnetic_order": "none"}, "run_times": {"this_property": ["Our DFT code, r²SCAN single point with Bader charges (9 atoms, 375 k-points): 19 s on 4 vCPUs (AMD EPYC)."]}}